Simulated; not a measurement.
{"formula": "RbCuAuBr6", "space_group": "P1", "property": "magnetic ground state among collinear orders", "method": {"name": "r²SCAN+rVV10", "program": "dft", "known_error": "On insulators without a U in our tests, it told rightly whether a magnet has a net moment or is an antiferromagnet in 124 of 135, missed measured ordered moments by 0.4 μB on average, and gave an order to 9 of 22 that really have none. Its competing phases and elements may have used any of our builds. Put on one zero, their energies agreed within 0.13 meV per atom in nine of ten, but about one magnetic run in fifty ended in another state."}, "notes": ["The moments are spins alone, and a site's is that within a sphere whose radius is about 0.4 of its atom's shortest bond.", "A label such as Br1 counts that element's sites, in the structure's order.", "The values with spin–orbit coupling rest on a further run, with no atom moved and the spins started along c. All the others leave it out.", "r²SCAN binds monovalent Cu in halides too weakly against divalent Cu and the metal, by 0.3 to 0.5 eV for each Cu atom in our tests against measurement. So it makes the real CuCl, CuBr and CuI unstable, and halides with less Cu too stable.", "Without a U, the gap in r²SCAN+rVV10 of a compound with moments on an open d shell can be several times too narrow."], "caution": "Some of these results are doubtful; see the notes after them.", "structure": {"cell": {"a": 5.916, "b": 6.232, "c": 8.279, "alpha": 92.19, "beta": 92.99, "gamma": 111.55}, "sites": [["Rb", "1a", 0, 0, 0], ["Cu", "1a", 0.7678, 0.4524, 0.2468], ["Au", "1a", 0.4311, 0.5251, 0.5676], ["Br", "1a", 0.1793, 0.5972, 0.1874], ["Br", "1a", 0.4299, 0.1937, 0.3866], ["Br", "1a", 0.46, 0.8517, 0.7498], ["Br", "1a", 0.6076, 0.3296, -0.0209], ["Br", "1a", 0.8264, 0.7478, 0.4605], ["Br", "1a", 1.0351, 0.306, 0.6604]], "relaxed_in": "r²SCAN+rVV10", "starting_structure": "a calculated one from the Alexandria database"}, "values": {"magnetic_order": "ferromagnetic", "kind_of_order_is_decided_in_this_method": false, "net_moment_μB_per_formula_unit": 1.0, "magnetisation_T": 0.041, "site_moments_μB": {"Cu": 0.48, "Br1": 0.1, "Br2": 0.07, "Br4": 0.09, "Br5": 0.08}, "with_spin_orbit": {"sizes_of_spin_moments_μB": {"Cu": 0.48}, "net_spin_moment_μB_per_formula_unit": 0.99}, "without_it_on_the_same_k_points": {"sizes_of_spin_moments_μB": {"Cu": 0.48}, "net_spin_moment_μB_per_formula_unit": 1.0}, "list_of_orders": [{"order": "parallel spins", "energy_meV_per_magnetic_atom": 0}, {"order": "spins opposed in none of the Cu–Cu pairs at 5.92 Å, none at 6.23 Å and all at 8.28 Å", "energy_meV_per_magnetic_atom": 0.3}, {"order": "spins opposed in none of the Cu–Cu pairs at 5.92 Å, all at 6.23 Å and all at 8.28 Å", "energy_meV_per_magnetic_atom": 0.5}, {"order": "spins opposed in all of the Cu–Cu pairs at 5.92 Å, all at 6.23 Å and all at 8.28 Å", "energy_meV_per_magnetic_atom": 0.6}]}, "ground_state": {"method": "r²SCAN+rVV10", "program": "dft", "energy_above_hull_meV_per_atom": 71}, "notes_on_the_results": {"notes": ["By their coarse meshes of k-points, the list's energies can be several meV off.", "The lowest orders that were compared lie within 1 meV per magnetic atom of each other, so in this method the crystal would order only below about 10 K, if at all, unless other pairs of spins couple more strongly.", "The crystal's relaxation moved far from the starting structure.", "The magnetic order is undecided, since the lowest states are too close to rank with confidence. One of them has opposed spins and no net moment, and the values are for another.", "This is the lowest state found from 13 collinear starts. The list's distances and energies, per Cu, are from rougher runs with fewer k-points, on the structure relaxed from parallel spins. With the full k-points, and relaxed only where that promised a gain, the best other state lies 0.3 meV per Cu higher. The gap depends on the order: in r²SCAN+rVV10 and on the same k-points, another state, with opposed spins and no net moment, has a gap that is 0.06 eV wider. The list leaves out further states, from +0.7 up."]}}